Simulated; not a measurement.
{"formula": "PuHI2", "space_group": "R3m", "property": "magnetic ordering temperature, exchange couplings and magnons", "method": {"name": "r²SCAN+rVV10 fit to collinear orders' energies, with a classical Monte Carlo", "program": "The DFT code and UppASD 6.0.2", "known_error": "Our tests had too few crystals with such spins to give its error."}, "notes": ["These values belong to the calculated collinear order, which may well not be the real one, and another order would have others.", "The couplings are from the energies of collinear orders, with the relaxed crystal held. 14 runs were made, in cells of up to 16 atoms. The k-meshes have 48 to 100 points. The order's distortion, which is averaged out of the structure, is left out of these runs too. It lowers the calculated order, so the model can understate that order's stability and its ordering temperature.", "The Curie–Weiss temperature is much rougher than an ordering temperature, and can have the wrong sign where couplings compete.", "With the same couplings, quantum spins S would have mean-field and Curie–Weiss temperatures (S + 1)/S times as large as these classical ones.", "The remaining notes are on the crystal's structure and ground state.", "A partly filled 5f shell has several states in r²SCAN, and a calculation can end in one that is up to 0.1 eV per atom above the lowest, with another gap and another ranking of the magnetic orders.", "r²SCAN puts the filled 5f levels of plutonium too high and the empty ones too low, so the real gap may be much wider than r²SCAN's, as it was by 1.5 to 2 eV in our tests of three dioxides.", "With spin–orbit coupling a gap in r²SCAN+rVV10 is usually too narrow, so it needn't be nearer the real one than the gap without.", "r²SCAN+rVV10 can choose the wrong magnetic order, or give one to a crystal that really has none."], "caution": "Some of these results are doubtful; see the notes after them.", "values": {"neel_temperature_K": null}, "structure": {"cell": {"a": 4.068, "c": 23.235}, "sites": [["Pu", "3a", 0, 0, 0], ["H", "3a", 0, 0, 0.3333], ["I", "3a", 0, 0, 0.5741], ["I", "3a", 0, 0, 0.7591]], "relaxed_in": "r²SCAN+rVV10", "starting_structure": "a calculated one from the Alexandria database"}, "ground_state": {"method": "r²SCAN+rVV10", "program": "dft", "energy_above_hull_meV_per_atom": 0, "magnetic_order": "antiferromagnetic"}, "notes_on_the_results": {"notes": ["The fit is too poor for any of the figures below to be given as a value. Such a misfit comes from couplings of more than two spins, from orbitals that are filled differently in different orders, or from longer couplings than could be fitted.", "They are fitted to E = −Σ J e·e over pairs of unit vectors, so a positive J favours parallel spins. There are 4 couplings, out to 8.1 Å, which take in those of longer bonds. Of the couplings, 1 is too small to tell from none, and taken as none. The fit misses the energies by 1.4 meV per spin, where those energies span 10 meV per spin. The spins are Pu 5.0 μB, by the orders' net moments. Spin–orbit coupling is left out, and the functional describes the f moments of Pu badly, so what follows may be far from the truth.", "The chief couplings in meV, each with the first atom's number of such neighbours and how their spins lie: Pu–Pu +1.80 (6 at 4.07 Å, 67% opposed), −2.39 (6 at 7.05 Å, 67% opposed), +0.96 (6 at 8.14 Å, parallel).", "All of one atom's couplings add up to: Pu +6.91 meV. In such a sum each counts as positive where it favours this order. In the model, parallel spins lie 2.4 meV per spin above this order, with the structure held.", "Cooled in UppASD, the model ends in a spiral or canted state, 0.14 meV per spin below this order. That gain is 3.8% of the cooled state's energy. In that state the Pu–Pu pairs at 7.05 Å that are parallel in this order have a mean cosine of −0.22, and the Pu–Pu pairs at 8.14 Å that are parallel in this order have a mean cosine of +0.19. The gain is under twice what the fit misses its own energies by, so it doesn't show which state is really lower.", "In a classical Monte Carlo (UppASD) the cooled state orders at 6.9 K, against 28 K in mean field. That state isn't the collinear order that was calculated. In one direction its order has next to no stiffness, since its layers or chains are hardly coupled or since couplings cancel, and a lone layer or chain of such spins never quite orders. So the Monte Carlo's figure is only an estimate: the temperature at which the order spreads across the finite sample that was simulated, or across one of its layers. Whether and where the real crystal orders would depend on its anisotropy and on quantum fluctuations, which are left out. The Curie–Weiss temperature is +8.4 K for these classical spins.", "The remaining notes are on the crystal's structure and ground state.", "The ground state's moments on plutonium are the spins alone, without the orbital moments that spin–orbit coupling brings. The real moments on plutonium, and their order, may be quite different, or they may vanish.", "In its magnetic order, a distortion shifts atoms by up to 0.01 Å, which is averaged out in the structure that is given."]}, "run_times": {"this_property": ["r²SCAN+rVV10 single point, 6 runs (8 atoms, spin-polarised): from 2.0 min (96 k-points) to 3.8 min (80 k-points) on 4 vCPUs (Intel Xeon), summing to 16 min.", "r²SCAN+rVV10 single point, 8 runs (16 atoms, 48 k-points, spin-polarised): 3.3 to 11 min each on 16 vCPUs (Intel Xeon), summing to 54 min.", "UppASD, classical Heisenberg Monte Carlo temperature scan with the model's ground state (2 spins and 18 couplings per cell, supercells of some thousands of spins): 26 s on 16 vCPUs (AMD EPYC).", "Together these used 16 vCPU-hours."]}}